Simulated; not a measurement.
{"formula": "SrMg4Ag", "space_group": "Pmma", "property": "Bader charges", "method": {"name": "r²SCAN, with Bader's analysis of the density", "program": "our DFT code", "known_error": "In our tests on over 100 crystals, our DFT code's and VASP's mean charges of an element differed by 0.01 e in the median, and by about 0.3 e at most, in perchlorates, where our DFT code's match a calculation with all the electrons."}, "notes": ["Sites are numbered by element in the order of the structure's list, and are given only where an element's atoms differ by 0.05 e or more.", "A Bader charge is not an oxidation state: in a salt it's usually smaller, and in an alloy it also counts how the atoms share the space.", "Our own script averages the atoms' charges, and gives any maximum of the density on a bond between two like atoms of a non-metal or metalloid to those atoms.", "Electrons between the atoms, as in an electride, count as an atom's unless the density has a maximum there."], "values": {"mean_charges_e": {"Sr": 1.25, "Mg": 0.63, "Ag": -3.75}, "charges_of_unlike_sites_e": {"Mg1": 1.08, "Mg2": 0.41, "Mg3": 0.5}, "mean_basin_volumes_Å3": {"Sr": 23.5, "Mg": 19.2, "Ag": 56.1}}, "structure": {"cell": {"a": 8.881, "b": 4.45, "c": 7.905}, "sites": [["Sr", "2e", 0.25, 0, 0.3982], ["Mg", "2a", 0, 0, 0], ["Mg", "2f", 0.25, 0.5, 0.0439], ["Mg", "4j", 0.0623, 0.5, 0.7071], ["Ag", "2e", 0.25, 0, 0.8041]], "relaxed_in": "r²SCAN", "starting_structure": "a calculated one from the Alexandria database"}, "ground_state": {"method": "r²SCAN", "program": "our DFT code", "energy_above_hull_meV_per_atom": 17, "magnetic_order": "none"}, "run_times": {"this_property": ["Our DFT code, r²SCAN single point with Bader charges (12 atoms, 320 k-points): 13 s on 16 vCPUs (AMD EPYC)."]}}